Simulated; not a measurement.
{"formula": "KAlH4P4O14", "space_group": "P-1", "property": "surface energy and band edges", "of": {"face": "(1 2 1)", "termination": "O, with HO (out of H2P2O3) at 0.30 Å, P (out of H2P2O3) at 1.06 Å, 2 O at 1.95 Å, O at 3.15 Å, H2PO3 (out of H2P2O3) at 3.46 Å, O at 3.69 Å, KAl at 3.80 Å, O at 3.90 Å, HP2O2 (out of H2P2O3) at 4.15 Å and 2 O at 5.10 Å beneath it as cut"}, "method": {"name": "r²SCAN+rVV10 on a slab", "program": "dft"}, "notes": ["The cut isn't flat, but goes round some atoms.", "The cut breaks 7.3 K–O (2.69 to 3.14 Å) and 2.4 Al–O (1.88 Å) bonds per nm², besides 2.4 H···O (1.51 Å) hydrogen bonds, for the two new faces together.", "The slab is bare and stoichiometric. A learned potential (PET-OMat) chose its cut and starting positions, from which r²SCAN+rVV10 relaxed it, with its middle held.", "The remaining notes are on the crystal's structure and ground state.", "The gap in r²SCAN+rVV10 is typically 20 to 30% too narrow, by our tests."], "caution": "Some of these results are doubtful; see the notes after them.", "values": {"surface_energy_J_per_m2": null, "ionisation_energy_eV": null, "electron_affinity_eV": null}, "structure": {"cell": {"a": 4.849, "b": 7.377, "c": 7.648, "alpha": 82.54, "beta": 84.25, "gamma": 74.63}, "sites": [["K", "1a", 0, 0, 0], ["Al", "1c", 0, 0.5, 0], ["H", "2i", 0.1224, 0.7878, 0.4156], ["H", "2i", 0.3093, 0.9965, 0.616], ["P", "2i", 0.3156, 0.2368, 0.3175], ["P", "2i", 0.4214, 0.6085, 0.2294], ["O", "2i", 0.1667, 0.2779, 0.1478], ["O", "2i", 0.1638, 0.1614, 0.4794], ["O", "2i", 0.2483, 0.629, 0.0709], ["O", "2i", 0.2644, 0.4111, 0.8129], ["O", "2i", 0.3054, 0.7807, 0.3364], ["O", "2i", 0.3696, 0.4319, 0.3606], ["O", "2i", 0.3817, 0.8982, 0.7174]], "relaxed_in": "r²SCAN+rVV10", "starting_structure": "a calculated one from the Materials Project", "slab": {"atoms": 96, "thickness_A": 12.6, "surface_cell": {"a": 8.64, "b": 10.52, "gamma": 114.4}}}, "ground_state": {"method": "r²SCAN+rVV10", "program": "dft", "energy_above_hull_meV_per_atom": 0, "magnetic_order": "none"}, "notes_on_the_results": {"notes": ["More than 3.5 Å below the face, neighbouring atoms move 0.5 Å against each other as the slab relaxes, so it may no longer be a piece of this crystal. So its figures are unreliable, and none is given as a value."], "on_the_method": {"known_error": "None applies, since it gives no value."}}, "run_times": {"this_property": ["The learned potential PET-OMat, first guess at the structure, which DFT may not use (24 atoms): 13 s on 4 vCPUs (AMD EPYC).", "The learned potential PET-OMat, screening and relaxations of candidate slabs, 3 runs (at most 128 atoms): from 3.5 min (1 face) to 12 min (16 faces) on 16 vCPUs (Intel Xeon), summing to 20 min.", "r²SCAN+rVV10 relaxation in a fixed cell, 7 runs (cell with vacuum): from 38 s (96 atoms, 6 k-points, 9 steps) to 2.9 min (192 atoms, 4 k-points, 10 steps) on 16 vCPUs (AMD EPYC), summing to 10 min.", "r²SCAN+rVV10 single point, 13 runs: from 7 s (24 atoms, 72 k-points) to 1.7 min (192 atoms, 6 k-points, cell with vacuum) on 16 vCPUs (AMD EPYC), summing to 7.7 min.", "r²SCAN+rVV10 single point with band energies, 4 runs: from 7 s (24 atoms, 40 k-points, bands at 1 k-point) to 3.1 min (192 atoms, 6 k-points, bands at 14 k-points, cell with vacuum) on 16 vCPUs (AMD EPYC), summing to 6.6 min.", "r²SCAN+rVV10 single point with band energies (24 atoms, 24 k-points, bands at 1 k-point): 10 s on 4 vCPUs (AMD EPYC).", "HSE06 single point with band energies (24 atoms, 24 k-points, bands at 2 k-points): 25 s on 16 vCPUs (AMD EPYC).", "HSE06 single point, 3 runs (cell with vacuum): from 90 s (96 atoms, 4 k-points) to 1.8 min (120 atoms, 2 k-points) on 16 vCPUs (AMD EPYC), summing to 4.8 min.", "Together these used 13 vCPU-hours.", "These runs were for 4 cuts of its faces together."]}}